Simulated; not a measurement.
{"formula": "Cs2Mg3H8", "space_group": "C2/m", "property": "relaxed structure and formation energy", "method": {"name": "r²SCAN", "program": "dft", "known_error": "On compounds other than oxides and halides in our tests, it missed measured formation enthalpies by 0.06 eV per atom and volumes by 1.6% on average. Its competing phases and elements may have used any of our builds. Put on one zero, their energies agreed within 0.13 meV per atom in nine of ten, but about one magnetic run in fifty ended in another state."}, "notes": ["A learned potential took the relaxation's first steps, and DFT finished it. No distortion of lower symmetry was looked for, except any that an order of spins or orbitals brings, so the crystal may be unstable against one.", "The hull is built from a list of measured and predicted phases of these elements, in the same method. Most of those were relaxed by a learned potential and then loosely by DFT, which in a few left the potential's cell as it was.", "The formation energy leaves out zero-point energy, which matters with so much hydrogen.", "A label such as Mg1 counts that element's sites, in the structure's order.", "The formation energy is relative to bcc Cs, hcp Mg and H₂ molecules.", "Our list of phases has no other structure of this formula, so none was compared.", "The gap in r²SCAN is typically 20 to 30% too narrow, by our tests."], "structure": {"cell": {"a": 13.828, "b": 6.298, "c": 5.297, "beta": 108.91}, "sites": [["Cs", "4i", 0.2795, 0, 0.8269], ["Mg", "2a", 0, 0, 0], ["Mg", "4h", 0, 0.2574, 0.5], ["H", "4i", 0.0802, 0, 0.4003], ["H", "4i", 0.4077, 0, 0.4991], ["H", "8j", 0.0743, 0.2088, 0.8704]], "relaxed_in": "r²SCAN", "before_relaxation": {"source": "a calculated one from the Alexandria database", "space_group": "C2/m", "cell": {"a": 13.722, "b": 6.307, "c": 5.306, "beta": 109.01}, "sites": [["Cs", "4i", 0.2805, 0, 0.8259], ["Mg", "2a", 0, 0, 0], ["Mg", "4h", 0, 0.257, 0.5], ["H", "4i", 0.0813, 0, 0.4024], ["H", "4i", 0.4064, 0, 0.4972], ["H", "8j", 0.0756, 0.2088, 0.8719]]}}, "values": {"formation_energy_eV_per_atom": -0.287, "energy_above_hull_meV_per_atom": 34, "cohesive_energy_eV_per_atom": 2.22, "band_gap_eV": 3.22, "gap_is_direct": false, "least_direct_gap_eV": 3.51, "density_g_per_cm3": 2.64, "volume_Å3_per_atom": 16.79, "magnetic_order": "none", "dimensions_of_bonding": 3, "is_polar": false, "nearest_neighbours_Å": {"Mg–H": 1.92, "Cs–H": 2.81}, "neighbours": {"Cs": "7 H at 2.81 to 3.42 Å", "Mg1": "6 H (4 at 1.93 and 2 at 2.05 Å) [MgH₆ octahedron, angles 79 to 101°]", "Mg2": "6 H (2 at 1.92, 2 at 1.99 and 2 at 2.13 Å) [MgH₆ octahedron, uneven bonds, angles 77 to 105°]", "H1": "3 Mg (1 at 2.05 and 2 at 2.13 Å) and 1 Cs at 2.94 Å", "H2": "2 Mg at 1.99 Å (100° apart) and 2 Cs at 2.86 and 3.42 Å", "H3": "2 Mg at 1.92 and 1.93 Å (108° apart) and 2 Cs at 2.81 and 3.20 Å"}, "shortest_distances_of_other_pairs_Å": {"Mg–Mg": 3.06, "Cs–Cs": 3.86}, "lowest_mixture_of_other_formulas": [{"formula": "CsMgH3", "space_group": "Pmmn", "share_of_atoms": 0.769, "formation_energy_eV_per_atom": -0.338, "structure_is_from": "the Materials Project"}, {"formula": "MgH2", "space_group": "P4_2/mnm", "share_of_atoms": 0.231, "formation_energy_eV_per_atom": -0.265, "structure_is_from": "the Materials Project"}], "energy_above_that_mixture_meV_per_atom": 34}, "notes_on_the_results": {"notes": ["Through its 6 H, each Mg shares edges with 4 Mg. That count leaves out Cs.", "The relaxed crystal is itself among the listed phases, one from Alexandria.", "No moments survive from a start with parallel spins.", "The band gap is indirect, from the zone-boundary point k = (0.5, 0.5, −0.5) to Γ. The least direct gap lies at Γ. Here k is in the reciprocal axes of the conventional cell."]}, "run_times": {"relaxation_and_ground_state": ["The learned potential PET-MAD, first guess at the structure, which DFT may not use (13 atoms): 18 s on 4 vCPUs (Intel Xeon).", "r²SCAN single point, 2 runs (13 atoms): 6 s (48 k-points, spin-polarised) and 9 s (160 k-points) on 4 vCPUs (Intel Xeon).", "r²SCAN relaxation (13 atoms, 48 k-points, 5 steps): 11 s on 4 vCPUs (Intel Xeon Platinum 8488C).", "r²SCAN single point with band energies, 2 runs (13 atoms, 48 k-points): 15 s (bands at 33 k-points) and 20 s (bands at 89 k-points) on 4 vCPUs (Intel Xeon Platinum 8259CL).", "Together these used 5.3 vCPU-minutes."]}}